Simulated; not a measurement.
{"formula": "Ti4GaP", "space_group": "P4/mcc", "property": "plasma frequency and Fermi velocity", "method": {"name": "r²SCAN", "program": "The DFT code and BoltzTraP2 26.3.1", "known_error": "In our tests on 28 metals, its plasma frequencies missed the measured ones by 13% in the median and were mostly too high, most of all in the magnets Fe and FeSn, at 1.7 and 2.6 times the measured."}, "notes": ["BoltzTraP2 interpolated the bands from 4744 irreducible k-points. The sums over the Fermi surface are at 300 K, without spin–orbit coupling. The plasma frequency is Drude's, unscreened. All electrons are taken to have one mean free path λ, which isn't calculated. Correlations that make electrons heavier are left out."], "values": {"plasma_frequency_eV": 2.89, "rms_fermi_velocity_1e5_m_per_s": 3.26, "resistivity_times_mean_free_path_1e-16_ohm_m2": 21.2, "lowest_plasma_frequency_eV": 2.27, "highest_plasma_frequency_eV": 3.84, "resistivity_times_mean_free_path_along_best_axis_1e-16_ohm_m2": 13.0, "resistivity_times_mean_free_path_along_worst_axis_1e-16_ohm_m2": 31.2}, "structure": {"cell": {"a": 6.091, "c": 4.989}, "sites": [["Ti", "8m", 0.1616, 0.3547, 0], ["Ga", "2a", 0, 0, 0.25], ["P", "2c", 0.5, 0.5, 0.25]], "relaxed_in": "r²SCAN", "starting_structure": "a calculated one from the Alexandria database"}, "ground_state": {"method": "r²SCAN", "program": "dft", "energy_above_hull_meV_per_atom": 86, "magnetic_order": "none"}, "notes_on_the_results": {"notes": ["The plasma frequency is 2.27 eV in the ab plane and 3.84 along c, with a root mean square of 2.89. On their own k-mesh, these sums have 0.47 states per eV and atom at the Fermi level.", "The resistivity times λ is 31.2 × 10⁻¹⁶ Ω m² in the ab plane and 13.0 along c, with a harmonic mean of 21.2."]}, "run_times": {"this_property": ["r²SCAN single point with band energies (12 atoms, 250 k-points, bands at 54 k-points): 22 s on 4 vCPUs (Intel Xeon).", "r²SCAN single point with band energies, 13 runs (12 atoms, 250 k-points): from 7 s (bands at 120 k-points) to 45 s (bands at 1,582 k-points) on 16 vCPUs (Intel Xeon), summing to 4.4 min.", "BoltzTraP2, band interpolation and Boltzmann transport, 5 runs (12 atoms, 10 bands): from 2 s (54 irreducible k-points) to 21 s (1,782 irreducible k-points) on 4 vCPUs (AMD EPYC), summing to 34 s.", "BoltzTraP2, band interpolation and Boltzmann transport (12 atoms, 10 bands, 4,744 irreducible k-points): 2.6 min on 32 vCPUs (AMD EPYC).", "Together these used 2.6 vCPU-hours."]}}